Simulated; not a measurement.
{"molecule": "Co(MeCp)(CO)2", "what": "The cross section and rate for the ionisation of dicarbonyl(methylcyclopentadienyl)cobalt by electrons, with its polarisability, in the gas", "formula": "C8H7CoO2", "ligands": {"MeCp": "methylcyclopentadienyl", "CO": "carbonyl"}, "about": "Each species is calculated as one molecule in vacuum, in its lowest form found. Molecules are chosen to fill series, and some have never been made.", "series": ["The ions of M(MeCp)(CO)2, in the gas", "The ions of Co(CO)2X, in the gas", "The ions of Co(MeCp)(CO)ₙ, in the gas"], "method": {"structure": "The lowest form found of the neutral, a singlet, from starts that the learned potential OrbMol-v2 proposed. It was relaxed in ωB97X-D3(BJ), in PySCF.", "cross_section": "The binary-encounter-Bethe (BEB) model of Kim and Rudd (Phys. Rev. A 50, 3954), a formula with no fitted constant, on the binding and kinetic energies of Hartree–Fock orbitals from PySCF 2.15.1. Those are in def2-TZVP. The level with the largest share (71%) of the orbital that ωB97X-D3(BJ)'s ion lacks is moved to ωB97M-V's vertical ionisation energy, as is any that lies above that, and the others keep Hartree–Fock's energies, which are often too deep. The rates depend strongly on those levels, so they're rougher than the peak. It's the total over all the ions that a collision gives, but leaves out excitation followed by autoionisation. Orbitals of like energies are listed together. Atoms beyond Ne have that basis uncontracted, and SBKJC core potentials, after Huo and Kim (Chem. Phys. Lett. 319, 576). Ionisation from those cores is left out.", "on_G₀W₀'s_levels": "The same sum, on ωB97X-D3(BJ)'s orbitals in that basis, with their binding energies from PySCF's G₀W₀ (density-fitted, by analytic continuation), and with no level moved. Each estimates a band of the photoelectron spectrum, without spin–orbit coupling, though beyond about 20 eV a real band often breaks up into satellites. Levels that DFT puts deeper than 40 eV only keep DFT's energies, and are marked so. A level's make-up is Löwdin's, in the free atoms' orbitals.", "dipole_and_polarisability": "ωB97M-V without its VV10 term, in PySCF, with all electrons in x2c-TZVPPall and diffuse functions. The polarisability is the electronic part alone, from the dipole in small static fields."}, "checks_against_measurements": ["On 1 measured peak cross section of a transition metal's compound, BEB on Hartree–Fock's levels is off by 0.30 Å² (2.0%), but that is too few to judge. BEB on G₀W₀'s levels is off by 9.7%.", "The rates, and the cross sections away from the peak, aren't checked.", "On 23 measured first photoelectron bands of transition metals' compounds (mostly closed shells), G₀W₀ is off by a mean of 0.25 eV (2.6%) and at most 0.7 eV, which passes the limit of 5% that was set beforehand. Their deeper levels aren't checked.", "On 16 measured polarisabilities (of hydrides, halides, three metallocenes and OsO4), ωB97M-V is off by a mean of 0.31 Å³ (3.6%), which passes the limit of 6% that was set beforehand, as do its trends. It had no case like this one, so this counts as unchecked."], "doubts": ["Some of these results are doubtful; see the notes after them."], "vertical_ionisation_energy_eV": {"ωB97M-V": 7.24, "PBE0-D3(BJ)": 7.28, "r²SCAN-D4": 7.43, "B2GP-PLYP-D3(BJ)": 8.29}, "Hartree–Fock_orbitals_[binding_eV,kinetic_eV,electrons]": [[8.0, 58.3, 2, "moved to the ionisation energy"], [9.2, 39.4, 2], [11.5, 132.6, 2], [11.5, 176.4, 2], [12.1, 179.3, 2], [13.5, 117.6, 2], [13.7, 41.4, 2], [14.2, 63.9, 2], [14.2, 71.8, 2], [14.7, 37.5, 2], [15.5, 39.5, 2], [15.8, 29.8, 4], [16.5, 59.0, 2], [17.4, 54.6, 6], [17.6, 54.3, 2], [18.8, 42.5, 2], [18.8, 51.0, 2], [19.9, 36.2, 2], [20.4, 36.5, 2], [21.7, 71.4, 2], [22.3, 64.4, 2], [24.6, 39.3, 2], [26.4, 42.0, 2], [27.8, 38.0, 2], [32.2, 38.4, 2], [40.9, 77.4, 4], [79.8, 114.6, 6], [122.9, 60.5, 2], [306.7, 436.0, 16], [562.0, 794.4, 4]], "BEB_cross_section_Å²": {"8 eV": 0.138, "10 eV": 0.629, "12 eV": 1.28, "15 eV": 2.5, "20 eV": 5.78, "30 eV": 12.0, "50 eV": 18.0, "70 eV": 20.0, "100 eV": 20.3, "200 eV": 17.3, "500 eV": 10.8, "1000 eV": 6.74}, "its_peak": {"eV": 90, "Å²": 20.4}, "BEB_rate_coefficient_for_Maxwellian_electrons_m³_per_s": {"kT = 2 eV": {"value": 7.5e-16, "with_the_methods'_highest_and_lowest_ionisation_energies": [5e-16, 7.5e-16]}, "kT = 3 eV": {"value": 4.4e-15, "with_the_methods'_highest_and_lowest_ionisation_energies": [3.4e-15, 4.4e-15]}, "kT = 5 eV": {"value": 2.4e-14, "with_the_methods'_highest_and_lowest_ionisation_energies": [2.1e-14, 2.4e-14]}, "kT = 10 eV": {"value": 1.2e-13, "with_the_methods'_highest_and_lowest_ionisation_energies": [1.2e-13, 1.2e-13]}}, "on_G₀W₀'s_levels": {"G₀W₀_levels_[binding_eV,kinetic_eV,electrons,make-up]": [[7.3, 93.5, 2, "55% C 2p, 31% Co 3d"], [7.5, 182.1, 2, "85% Co 3d"], [8.3, 174.4, 2, "82% Co 3d"], [9.3, 172.5, 2, "78% Co 3d"], [9.5, 59.8, 2, "71% C 2p"], [9.7, 97.5, 2, "54% C 2p, 41% Co 3d"], [13.0, 37.9, 6, "78% C 2p"], [13.7, 38.4, 2, "70% C 2p, 21% H 1s"], [14.2, 39.0, 2, "66% C 2p, 26% H 1s"], [14.5, 70.5, 2, "28% O 2p, 27% C 2p"], [14.6, 37.3, 2, "55% C 2p"], [14.9, 30.1, 2, "62% C 2p, 31% H 1s"], [15.3, 55.9, 6, "61% O 2p, 31% C 2p"], [15.8, 51.7, 4, "44% O 2p, 37% C 2p"], [17.1, 36.2, 2, "59% C 2p, 20% H 1s"], [18.0, 34.3, 2, "51% C 2p, 24% H 1s"], [18.4, 37.4, 2, "50% C 2p, 24% C 2s"], [18.4, 72.8, 2, "53% O 2p, 20% C 2s"], [18.8, 60.3, 2, "31% O 2p, 29% C 2s"], [21.7, 40.6, 2, "46% C 2s, 29% C 2p"], [22.9, 43.0, 2, "55% C 2s, 30% C 2p"], [24.2, 39.2, 2, "57% C 2s, 24% C 2p"], [27.4, 39.1, 2, "63% C 2s, 25% C 2p"], [34.3, 78.5, 4, "57% O 2s"], [67.5, 114.5, 2, "99% Co 3p", "DFT's"], [69.0, 114.2, 4, "99% Co 3p", "DFT's"], [106.5, 60.2, 2, "96% Co 3s", "DFT's"], [280.8, 435.4, 16, "99% C 1s", "DFT's"], [524.9, 793.7, 4, "100% O 1s", "DFT's"]], "BEB_cross_section_Å²": {"8 eV": 0.108, "10 eV": 0.688, "12 eV": 1.58, "15 eV": 3.31, "20 eV": 7.9, "30 eV": 15.3, "50 eV": 22.0, "70 eV": 24.1, "100 eV": 24.2, "200 eV": 20.4, "500 eV": 12.7, "1000 eV": 7.93}, "its_peak": {"eV": 86, "Å²": 24.4}, "BEB_rate_coefficient_for_Maxwellian_electrons_m³_per_s": {"kT = 2 eV": 9e-16, "kT = 3 eV": 5.5e-15, "kT = 5 eV": 3.1e-14, "kT = 10 eV": 1.6e-13}, "agreement": "Its first level, at 7.33 eV, is 1% above ωB97M-V's vertical ionisation energy without its spin–orbit shift. Its peak is 20% above that on Hartree–Fock's levels, and its rate at kT = 3 eV is 27% above theirs."}, "in_ωB97M-V": {"dipole_moment_D": 2.34, "mean_polarisability_Å³": 17.9}, "atoms_in_ωB97X-D3(BJ)_Å": "Co 0.000 0.000 0.000; C 1.763 -1.131 0.195; C 0.785 -1.530 1.152; C 0.958 -1.554 2.644; C -0.371 -2.019 0.433; C -0.127 -1.868 -0.946; C 1.182 -1.281 -1.094; H 2.751 -0.731 0.419; H -0.001 -1.394 3.159; H 1.660 -0.775 2.974; H 1.354 -2.530 2.968; H -1.279 -2.407 0.893; H -0.811 -2.114 -1.757; H 1.657 -1.030 -2.042; C -0.666 0.959 1.300; O -1.093 1.559 2.177; C -0.260 1.232 -1.214; O -0.417 2.027 -2.023", "notes_on_the_results": {"doubts": ["The double hybrid lies 0.86 eV outside the other functionals' range for the vertical ionisation energy. Either side may be wrong, as where one determinant describes a species badly.", "In B2GP-PLYP-D3(BJ), Co(MeCp)(CO)2⁺ at the neutral's structure slid away from the electronic state that it started in."]}, "run_times": ["ωB97X-D3(BJ) relaxations of a neutral species, with its vibrations, and its single points in four functionals and with spin–orbit coupling, and its ions at that structure, its Hartree–Fock orbitals and its dipole in small fields, in PySCF (18 atoms): 1,844 s on 8 vCPUs (Intel Xeon).", "ωB97X-D3(BJ) single points of a neutral and its cation, with the neutral's Hartree–Fock orbitals and G0W0 levels, in PySCF (18 atoms): 294 s on 8 vCPUs (AMD EPYC)."]}